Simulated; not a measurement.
{"formula": "La5Pd6", "space_group": "Cmmm", "property": "plasma frequency and Fermi velocity", "method": {"name": "r²SCAN", "program": "The DFT code and BoltzTraP2 26.3.1", "known_error": "In our tests on 28 metals, its plasma frequencies missed the measured ones by 13% in the median and were mostly too high, most of all in the magnets Fe and FeSn, at 1.7 and 2.6 times the measured."}, "notes": ["BoltzTraP2 interpolated the bands from 927 irreducible k-points. The sums over the Fermi surface are at 300 K, without spin–orbit coupling. The plasma frequency is Drude's, unscreened. All electrons are taken to have one mean free path λ, which isn't calculated. Correlations that make electrons heavier are left out."], "structure": {"cell": {"a": 4.355, "b": 31.44, "c": 4.001}, "sites": [["La", "2a", 0, 0, 0], ["La", "4i", 0, 0.3864, 0], ["La", "4j", 0, 0.1994, 0.5], ["Pd", "4i", 0, 0.2823, 0], ["Pd", "4j", 0, 0.0991, 0.5], ["Pd", "4j", 0, 0.4577, 0.5]], "relaxed_in": "r²SCAN", "starting_structure": "a calculated one from the Alexandria database"}, "values": {"plasma_frequency_eV": 3.27, "rms_fermi_velocity_1e5_m_per_s": 3.86, "resistivity_times_mean_free_path_1e-16_ohm_m2": 19.3, "lowest_plasma_frequency_eV": 2.8, "highest_plasma_frequency_eV": 3.66, "resistivity_times_mean_free_path_along_best_axis_1e-16_ohm_m2": 16.0, "resistivity_times_mean_free_path_along_worst_axis_1e-16_ohm_m2": 24.8}, "ground_state": {"method": "r²SCAN", "program": "dft", "energy_above_hull_meV_per_atom": 18, "magnetic_order": "none"}, "notes_on_the_results": {"notes": ["The plasma frequency is 3.66 eV along a, 3.29 along c and 2.80 along b, with a root mean square of 3.27. On their own k-mesh, these sums have 0.68 states per eV and atom at the Fermi level.", "The resistivity times λ is 16.0 × 10⁻¹⁶ Ω m² along a, 18.9 along c and 24.8 along b, with a harmonic mean of 19.3."]}, "run_times": {"this_property": ["r²SCAN single point with band energies, 7 runs (11 atoms, 168 k-points): from 14 s (bands at 65 k-points) to 59 s (bands at 927 k-points) on 16 vCPUs, summing to 4.3 min.", "BoltzTraP2, band interpolation and Boltzmann transport, 4 runs (11 atoms, 8 bands): from 3 s (65 irreducible k-points) to 7 s (927 irreducible k-points) on 4 vCPUs (AMD EPYC), summing to 18 s.", "Together these used 69 vCPU-minutes."]}}